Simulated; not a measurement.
{"formula": "Ti2Ni2Cu2InAl", "space_group": "P-4m2", "property": "orbital make-up of the electronic states", "method": {"name": "r²SCAN, with Löwdin's projections of the states", "program": "our DFT code", "known_error": "In our tests on 61 crystals, our DFT code and VASP agreed within 0.05 eV on a centre and 1 point on a share nine times in ten, but another choice of orbitals often changes a share by 10 to 60% of itself, and typically moves a centre by 0.1 eV, or by 0.3 for an early metal's d and 0.7 for a metal's p."}, "notes": ["Our DFT code projects the states on free atoms' orbitals, made orthogonal by Löwdin's method, and our own script averages over energy, so counts and shares are approximate.", "A shell's centre is the mean energy of the middle 80% of its filled states, over all its element's atoms, and its marks are the means around their 10% and 90% points. Its count includes its share of the bonds, so a formally empty shell has one too.", "Energies are from the Fermi level, and states are counted down to −12 eV, or −17 for Ti 3d, In 5s, In 5p and Al 3p. A shell may have gaps between its marks, so its centre is a mean and needn't be a level. Weight in a distant band can pull a mark far out, and the centre too.", "Densities of states are of both spins, and are converged to about 5%, except beside narrow peaks and in dips. Those at the Fermi level are averaged over about 0.1 eV, so beside a steep edge they take in its tail.", "The rest of the states lies in shells that aren't named, such as most elements' outer s, or in no orbital, as between the atoms. Most metals' empty p shells aren't projected on, so their neighbours' counts and shares take in part of that weight.", "These states are calculated without spin–orbit coupling, which would split In 5p."], "structure": {"cell": {"a": 4.237, "c": 6.076}, "sites": [["Ti", "1a", 0, 0, 0], ["Ti", "1c", 0.5, 0.5, 0.5], ["Ni", "2g", 0, 0.5, 0.2702], ["Cu", "2g", 0, 0.5, 0.731], ["In", "1b", 0.5, 0.5, 0], ["Al", "1d", 0, 0, 0.5]], "relaxed_in": "r²SCAN", "starting_structure": "a calculated one from the Open Quantum Materials Database"}, "values": {"filled_shells": {"Ti 3d": {"electrons_per_atom": 3.0, "centre_eV": -2.07, "lower_mark_eV": -4.9, "upper_mark_eV": -0.2}, "Ni 3d": {"electrons_per_atom": 8.9, "centre_eV": -2.07, "lower_mark_eV": -3.3, "upper_mark_eV": -1.0}, "Cu 3d": {"electrons_per_atom": 9.7, "centre_eV": -3.63, "lower_mark_eV": -4.4, "upper_mark_eV": -2.3}, "In 5s": {"electrons_per_atom": 1.2, "centre_eV": -6.84, "lower_mark_eV": -8.8, "upper_mark_eV": -2.9}, "In 5p": {"electrons_per_atom": 2.9, "centre_eV": -3.3, "lower_mark_eV": -6.2, "upper_mark_eV": -0.8}, "Al 3p": {"electrons_per_atom": 2.8, "centre_eV": -3.39, "lower_mark_eV": -6.1, "upper_mark_eV": -0.7}}, "states_at_the_fermi_level_per_eV_per_atom": 0.48, "mean_states_per_eV_per_atom_in_ranges_from_the_fermi_level": {"−1.5 to 0 eV": 0.68, "−0.3 to 0 eV": 0.66, "0 to 0.3 eV": 0.31, "0 to 1.5 eV": 0.73}, "shares_at_the_fermi_level_percent": {"Ti 3d": 51, "Ni 3d": 22, "Cu 3d": 8, "Al 3p": 7, "In 5p": 4, "the rest": 8}, "states_at_the_fermi_level_per_eV_per_atom_of_its_element": {"Ti 3d": 0.97, "Ni 3d": 0.42, "Cu 3d": 0.15, "In 5s": 0.011, "In 5p": 0.17, "Al 3p": 0.28}}, "ground_state": {"method": "r²SCAN", "program": "our DFT code", "energy_above_hull_meV_per_atom": 6, "magnetic_order": "none"}, "notes_on_the_results": {"notes": ["Within 1.5 eV of the Fermi level the density of states, per eV and atom and averaged over about 0.1 eV, is highest (1.75) at +1.25 eV. Within 1.5 eV of the Fermi level it is lowest (0.25) at +0.30 eV."]}, "run_times": {"this_property": ["Our DFT code, r²SCAN single point with density of states (8 atoms, 486 k-points, 2,816-point k-mesh for the density of states): 21 s on 16 vCPUs (AMD EPYC)."]}}